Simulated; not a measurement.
{"formula": "Cd2ZnO3", "space_group": "Imm2", "property": "point defect", "of": {"defect": "Cr on Zn's site"}, "method": {"name": "r²SCAN supercell at one k-point, searched from several starting structures in PBEsol, relaxed in VASP, given its energies by single points in our DFT code, corrected for its size, and set against HSE06's band edges", "program": "VASP 6.6.1 for the supercells' structures, with our DFT code for their energies, our DFT code for the band edges and the permittivity, and pydefect 0.10.1 for the correction", "known_error": "Twenty-nine levels of Ti to Cu, nearly all in tetrahedral semiconductors, were 0.2 eV from measured ones on average, but both in gaps of over 3.5 eV were 0.8 too high; formation energies were 0.5 eV off for Schottky and Frenkel pairs, nearly all in halides, and a like calculation of neutral oxygen vacancies was 0.8 eV off. All those tests but the oxygen vacancies' had VASP's energies for the supercells, and not our DFT code's. The cells weren't relaxed again in our DFT code, which would usually change the energies only slightly. A capture's relaxation and emission peak are more sensitive to that."}, "notes": ["Charges from +4 to +2 were calculated, in a supercell of 54 atoms whose images lie 10.3 Å apart. There, at one mean-value k-point, away from Γ, VASP relaxed 20 defect structures with PBEsol, and then, with r²SCAN, the best at each charge that the defect held. A relaxation stops, often at its first step in the second functional, once it is predicted to gain under 4 meV more in the first or 8 meV in the second, and that gain is counted. One that runs out of steps may have up to 50 meV left. The size correction (after Kumagai and Oba) uses a static permittivity of 11.1 to 11.8 by axis, from our DFT code's perturbation theory with r²SCAN. That functional gives this crystal a direct gap of only 0.23 eV, so the permittivity is a rough one, from a coarse k-mesh that avoids the points of high symmetry.", "The remaining notes are on the crystal's structure and ground state.", "The gap of an oxide of Zn, Cd, In or tetravalent Sn in r²SCAN is often half the real one."], "caution": "Some of these results are doubtful; see the notes after them.", "structure": {"cell": {"a": 3.42, "b": 10.414, "c": 4.924}, "sites": [["Cd", "4d", 0, 0.3369, 0], ["Zn", "2a", 0, 0, 0.0044], ["O", "2b", 0, 0.5, 0.7157], ["O", "4d", 0, 0.1548, 0.7773]], "relaxed_in": "r²SCAN", "starting_structure": "a calculated one from the Alexandria database"}, "values": {"host_band_gap_eV": 1.26, "stable_charges": [3, 2, 1], "further_charges_may_be_stable": true, "transition_levels": [{"charges": "+3/+2", "above_valence_band_eV": 0.36, "below_conduction_band_eV": 0.9}, {"charges": "+2/+1", "above_valence_band_eV": null, "below_conduction_band_eV": null}], "formation_energy_with_fermi_level_at_valence_band_top_eV": {"+4": -2.97, "+3": -3.02, "+2": -2.65, "+1": null}, "formation_energy_with_fermi_level_in_mid_gap_eV": -1.39, "growth_for_these_energies": {"favours_the_defect": "most", "chemical_potentials_from_elements_at_0_K_eV": {"Cr": -2.57, "Zn": -0.76}, "in_equilibrium_with": ["the phases into which the crystal would decompose, in its place", "elemental Cd", "solid CdO from the Materials Project", "solid ZnO from the Materials Project", "solid ZnCr₂O₄ from the Materials Project"]}, "unpaired_electrons": {"+3": 1, "+2": 2}, "capture_of_a_carrier": {"charge_before": 3, "captures": "electron", "zero_phonon_line_eV": 0.9, "relaxation_energy_eV": 0.59, "mean_phonon_energy_meV": 74, "huang_rhys_factor": 8.1, "classical_barrier_to_nonradiative_capture_eV": 0.04, "emission_peak_if_radiative_eV": null, "emission_width_at_300_K_eV": null}}, "ground_state": {"method": "r²SCAN", "program": "our DFT code", "energy_above_hull_meV_per_atom": 77, "magnetic_order": "none"}, "notes_on_the_results": {"notes": ["Its formation energy is below zero at every Fermi level, so either the crystal takes up this defect in bulk, or a competing phase that would limit it isn't listed.", "Aligned by the mean electrostatic potential, HSE06's valence-band top lies 0.74 eV below r²SCAN's, and its conduction-band bottom 0.31 eV above r²SCAN's, whose gap is 0.22 eV with the supercell's settings. Unless it is said below, a deep level stays put while those edges move, so its depth changes by that edge's shift.", "The formation energies and levels are from single points in our DFT code with r²SCAN, at the same k-point, on the structures that VASP relaxed: the perfect cell's and the defect's at charges of +4, +3 and +2. The elements' energies are our DFT code's too, as the chemical potentials are. The structures, the spins, the orbitals that decide which states count, the band masses and the relaxation that follows a capture are VASP's. So are r²SCAN's own gap and band edges above.", "The level (+2/+1) isn't given: a further electron may well be held like the one before it, but this method can't show how deeply. It isn't known whether the defect can turn negative.", "At a charge of +3, with one unpaired electron and 92% of the atoms' spin on one Cr, it has 4 O at 1.72 Å, where Zn had 4 O at 1.96 to 2.00 Å. At a charge of +2, with two unpaired electrons and 96% of the atoms' spin on one Cr, it has 4 O at 1.78 to 1.81 Å, where Zn had 4 O at 1.96 to 2.00 Å.", "These energies put the crystal 77 meV per atom above its competing phases of other formulas, so it is taken as level with them, which narrows the chemical potentials' range or fixes them.", "At a charge of +3 the defect can capture an electron from the conduction-band bottom, which frees 0.90 eV. The atoms then move, by 2.0 amu^½ Å in mass-weighted distance, and give 0.59 eV to phonons, so the emission peaks at 0.30 eV. Of that relaxation, 0.11 eV is the correction for the cell's size, mostly for the ions' polarisation beyond it. The motion and its forces are only those within the cell. By the forces that set off that motion, the phonons' mean energy is 74 meV, and so the Huang–Rhys factor is 8.1. That makes the band 0.49 eV wide at half its height in the cold, and 0.52 eV at 300 K. The two states' parabolas cross 0.04 eV up, which is the classical barrier to capture without light. Any error in HSE06's gap passes into these energies. Stiff modes rule the phonons' mean energy, so the Huang–Rhys factor is a lower bound. This isn't the light of a transition within Cr's own d or f shells, which wasn't calculated. By these energies so much of what the capture frees goes to phonons that it would hardly give light, so its peak and width are only for information. In our tests in GaN, this method's emission peaks were 0.15 to 0.9 eV too low.", "At a charge of +2 at least one starting structure didn't settle, or rearranged the whole cell, and is left out. Where Cr has a partly filled d or f shell, its levels are less sure, since r²SCAN misplaces such a shell.", "Whether a charge more negative than +1 is stable isn't known, since that turns on an energy that this method can't give.", "These numbers aren't settled, and are only for information. With the Fermi level at the valence-band top, the formation energy came out at −1.44 eV or less at a charge of +1 and −0.19 eV or less at 0. A bound isn't a run's energy, but that of the next charge with a weakly bound carrier added.", "O₂ is taken as no richer than at 1000 K and 1 bar, and all else is at 0 K. No growth is in equilibrium with so unstable a crystal. Its own atoms' chemical potentials are on average 0.08 eV higher than those that are used, and one element's may be many times that, which would shift the formation energies, but not the levels.", "At a charge of +4, where it isn't stable, the last carriers may be the band's own, which only so small a cell holds near the defect. The size correction reaches 3.3 eV, so the energy at a charge of +4 and +3 is less sure. The level (+3/+2) lies inside r²SCAN's own valence band, and would leave the gap if it moved with that edge to HSE06's. Only the nearest neighbours are listed, so longer bonds may be left out."]}, "run_times": {"this_property": ["Our DFT code, r²SCAN single point (6 atoms, 120 k-points): 5 s on 4 vCPUs (Intel Xeon 6975P-C).", "Our DFT code, HSE06 single point (6 atoms, 243 k-points): 35 s on 16 vCPUs (AMD EPYC).", "Our DFT code, r²SCAN single point with band energies (6 atoms, 243 k-points, bands at 4 k-points): 11 s on 4 vCPUs (Intel Xeon 6975P-C).", "Our DFT code, r²SCAN DFPT permittivity and Born charges with their ground state (6 atoms, 135 k-points): 6.2 min on 4 vCPUs (AMD EPYC 7R32).", "Our DFT code, r²SCAN DFPT Γ-point phonons with their ground state (6 atoms, 135 k-points): 12 min on 4 vCPUs (Intel Xeon 6975P-C).", "pydefect, finite-size charge corrections, 21 runs: 2 to 3 s each on 4 vCPUs (AMD EPYC), summing to 50 s.", "Our DFT code, r²SCAN single point, 4 runs (54 atoms, 1 k-point): from 21 s to 97 s (spin-polarised, charged cell) on 4 vCPUs (Intel Xeon), summing to 4.0 min.", "Its runs, timed or not, include those on the perfect crystal, and any on an element, but not those behind its hull of competing phases."]}}